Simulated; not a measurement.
{"formula": "Sr2PdZrO6", "space_group": "P2_1/c", "property": "barrier to an ion's migration", "of": {"ion": "O", "charge": -2, "mechanism": "vacancy", "path": "the easiest"}, "method": {"name": "r²SCAN in a supercell, on paths from nudged elastic bands in the learned potential PET-MAD", "program": "The DFT code, with UPET 0.3.1 and ASE 3.30 for the paths", "known_error": "For doubly charged ions in crystals without moments we have compared only four barriers with measurements, which plain r²SCAN missed by 0.1 to 0.3 eV, three of them too low."}, "notes": ["The barrier is the least energy, above the lowest form of one isolated vacancy, at which the hops that were found join into an endless path. The energy to make the vacancy, its binding to other defects, and zero-point motion are left out.", "The supercell has 80 atoms and repeats every 11.3 Å, with the crystal's lattice held. The vacancy is made by removing O²⁻, against a uniform background charge, so no polaron goes with it.", "The potential's own figures come from structures that the learned potential PET-MAD relaxed and DFT didn't. The potential was trained on r²SCAN, and has no notion of charge.", "The limiting hop is that of DFT's path, and needn't be the one that sets the potential's own barrier.", "An element's sites are numbered in the order in which the structure lists them.", "The search follows a limited number of forms and hops, and can miss a lower path.", "Fixed settings of the search for hops, unless a run says otherwise: BFGS relaxes the defect's forms to 0.015 eV/Å or for 150 steps, whichever comes first. Each hop is first relaxed halfway along, in up to 5 of the roomiest ways past the atoms in between. Only hops that may bear on a barrier, and a few more, get a band, by one of those ways. Another way gets one only if its middle lies below that band's top, so a lower way can be missed. A band starts with 5 to 9 images between its ends, and has springs of 1 eV/Å² and the improved tangent. FIRE moves it to 0.3 eV/Å or for 25 steps, and then, with its top image climbing and looser limits for the others, to 0.04 eV/Å or for 80 steps. A band that passes a resting place is split there. A top image that hasn't settled is then moved on its own, by BFGS. A hop is given up if its ends relax to other places, if over 0.12 eV/Å is left on its top image, or if an atom jumps over 2.2 Å between images. In a larger cell BFGS relaxes each form and saddle to 0.01 eV/Å or for 110 steps, with a saddle kept from moving along its unstable mode, or along its band if none is found. It counts as lost there if its fastest atom's distance to one of its 4 nearest neighbours changes by over 0.3 Å. Any band still running 120 minutes into the search is stopped, and so is any relaxation at 180 minutes.", "Fixed settings of the denser bands in PET-MAD: up to 12 hops that still have no saddle, and may decide the easiest path or the barrier that was asked for, get such bands from two starts, and keep the lower. Those have 7 to 35 images between their ends, whatever number the run has set, and springs of 5 eV/Å². FIRE moves them whole for up to 250 steps, and only then do their top images climb, by BFGS. They are given up 220 minutes into the search, and in this potential the search's other two limits on time are 180 minutes longer than usual.", "Fixed settings of DFT's correction of a hop: it takes up to 10 quasi-Newton steps, which start from the potential's force constants and move no atom over 0.2 Å. They end once the next is predicted to change the energy by under 0.02 eV, or 0.06 after the last that is allowed, and that change is added. A saddle whose first forces reach 0.15 eV/Å (rms) is also tested by a step off it, if any step is left.", "The remaining notes are on the crystal's structure and ground state.", "In our tests on compounds of Rh, Ir, Pd, Pt or Au with oxygen or a halogen, the gap in r²SCAN was typically 30 to 50% narrower than HSE06's, which may itself be too wide."], "caution": "Some of these results are doubtful; see the notes after them.", "values": {"barrier_eV": 0.99, "path_crosses_the_crystal": "along b", "hops_calculated_in_DFT": [{"between": "O1 and O2", "length_Å": 2.8, "direction": "in the ab plane", "saddle_above_the_lowest_form_eV": 0.99}, {"between": "O1 and O2", "length_Å": 2.9, "direction": "in the ab plane", "saddle_above_the_lowest_form_eV": 0.99}, {"between": "O1 and O3", "length_Å": 2.92, "direction": "along ⟨1 2 −2⟩", "saddle_above_the_lowest_form_eV": 1.03}, {"between": "O1 and O3", "length_Å": 2.82, "saddle_above_the_lowest_form_eV": 1.05}, {"between": "O1 and O3", "length_Å": 2.93, "saddle_above_the_lowest_form_eV": 1.05}, {"between": "O1 and O2", "length_Å": 2.96, "saddle_above_the_lowest_form_eV": 1.07}, {"between": "O3 and O2", "length_Å": 2.93, "saddle_above_the_lowest_form_eV": 1.07}, {"between": "O3 and O2", "length_Å": 2.81, "saddle_above_the_lowest_form_eV": 1.08}, {"between": "O3 and O2", "length_Å": 2.92, "saddle_above_the_lowest_form_eV": 1.14}], "energy_above_the_lowest_form_eV": {"O1": 0.0, "O3": 0.04, "O2": 0.05}, "neighbours_of_the_moving_ion": {"at_the_limiting_saddle": "1 Zr at 1.97 Å and 2 Sr at 2.35 to 2.43 Å", "nearest_other_atom_there": "O at 2.74 Å", "nearest_Zr_there_had_they_not_moved": "1.84 Å", "nearest_Zr_when_it_is_on_its_lattice_site": "1 at 2.07 Å"}, "by_the_learned_potential_alone": {"barrier_without_size_correction_eV": 1.45, "energies_along_the_limiting_hop_without_size_correction_eV": [0.03, 0.21, 0.85, 1.36, 1.06, 0.3, 0.0], "limiting_hop_bows_by_Å": 0.3}}, "structure": {"cell": {"a": 5.691, "b": 5.667, "c": 9.826, "beta": 125.28}, "sites": [["Sr", "4e", 0.2454, 0.0191, 0.7489], ["Pd", "2a", 0, 0, 0], ["Zr", "2d", 0.5, 0, 0.5], ["O", "4e", 0.1907, 0.2287, 0.4712], ["O", "4e", 0.2407, 0.7202, 0.4704], ["O", "4e", 0.3012, 0.0067, 0.2453]], "relaxed_in": "r²SCAN", "starting_structure": "a calculated one from the Alexandria database"}, "ground_state": {"method": "r²SCAN", "program": "dft", "energy_above_hull_meV_per_atom": 0, "magnetic_order": "none"}, "notes_on_the_results": {"notes": ["As the potential relaxes it in this supercell, without DFT, the vacancy is lowest at O2. It is 0.03 eV higher at O3 and 0.03 eV higher at O1.", "The potential's figures are counted from its own lowest form, which it puts 0.03 eV below the one that is lowest in r²SCAN.", "The barrier isn't corrected for the strain between the defect and its periodic copies, which is often worth 0.1 eV. The potential's correction, from a cell of 320 atoms (16.1 Å), wasn't applied, since the potential misses r²SCAN's energy for a form or saddle here by over 0.2 eV. With the larger cell's energies, the potential's own barrier would go from 1.45 to 1.32 eV. No elastic band was run there, and its forms and saddles were only relaxed again, so one of them may have turned into another. By a sum over point charges, the charge's interaction with its copies makes the barrier too high by about 0.5 eV divided by the static permittivity, which wasn't calculated.", "On the potential's vacancy and saddle, r²SCAN found forces of 0.43 eV/Å (rms). Relaxing them in r²SCAN moved atoms by up to 0.36 Å. That took 4 steps for the vacancy and 5 steps for the saddle.", "Of 22 candidate hops, the potential has a finished band for 12. With no correction for the cell's size, it has the limiting hop's top at 1.36 eV. The lowest hops that this calculation left to the potential are one from O1 to O2, of 2.84 Å, with its top at 1.63 eV; one from O3 to O2, of 2.83 Å, at 1.65 eV; one from O1 to O3, of 2.82 Å, at 1.66 eV. Those with no finished band include one from O1 to O2, of 3.54 Å along [101], whose roughly relaxed middle lies at 2.26 eV.", "By the potential alone, on structures that it relaxed and with its size corrections, joining hops into one network in the (1 0 −2) plane takes no more than its own easiest path.", "Joining hops into one network in all three directions takes 1.08 eV, by a calculation that rests partly on structures which only the potential relaxed.", "In the supercell the potential has 1.36 eV for the saddle that limits its own easiest path, and on the same structures, with no atom moved, a second potential, PET-OMat, has 1.01 eV."]}, "run_times": {"this_property": ["The learned potential PET-MAD, relaxations and nudged elastic bands for a vacancy's hops, then single points of the smaller cell in PET-OMat (79 atoms, at least 12 paths, minima and saddles relaxed again with 319 atoms): 21 min on 16 vCPUs (AMD EPYC).", "The learned potential PET-MAD, finite-difference Hessian to precondition DFT's steps, 12 runs (79 atoms): 68 s to 2.1 min each on 4 vCPUs, summing to 19 min.", "r²SCAN single point, 71 runs (79 atoms, 1 k-point, charged cell): 16 to 36 s each on 4 vCPUs, summing to 28 min.", "Together these used 8.8 vCPU-hours."]}}